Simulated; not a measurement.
{"formula": "Rb2VSe3", "space_group": "C2/m", "property": "relaxed structure and formation energy", "method": {"name": "r²SCAN+rVV10", "program": "dft"}, "notes": ["A learned potential took the relaxation's first steps, and DFT finished it. No distortion of lower symmetry was looked for, except any that an order of spins or orbitals brings, so the crystal may be unstable against one.", "The hull is built from a list of measured and predicted phases of these elements, in the same method. Most of those were relaxed by a learned potential and then loosely by DFT, which in a few left the potential's cell as it was.", "In our tests the cohesive energies of 22 transition metals missed by 0.4 eV per atom on average, and a compound carries its elements' errors in proportion.", "A label such as Rb1 counts that element's sites, in the structure's order.", "The formation energy is relative to bcc Rb, bcc V and trigonal Se.", "Its gap is called direct or indirect in the zone of the magnetic cell, which is twice as large as the crystal's primitive cell and folds its bands.", "Without a U, the gap in r²SCAN+rVV10 of a compound with moments on an open d shell can be several times too narrow.", "r²SCAN+rVV10 can choose the wrong magnetic order, or give one to a crystal that really has none."], "values": {"formation_energy_eV_per_atom": -1.238, "energy_above_hull_meV_per_atom": 12, "cohesive_energy_eV_per_atom": 3.69, "band_gap_eV": 0.82, "gap_is_direct": true, "least_direct_gap_eV": 0.82, "density_g_per_cm3": 3.85, "volume_Å3_per_atom": 32.97, "magnetic_order": "antiferromagnetic", "kind_of_order_is_decided_in_this_method": true, "net_moment_μB_per_formula_unit": 0.0, "dimensions_of_bonding": 3, "is_polar": false, "nearest_neighbours_Å": {"V–Se": 2.27, "Rb–Se": 3.37}, "neighbours": {"Rb1": "7 Se at 3.37 to 3.60 Å", "Rb2": "7 Se at 3.46 to 3.77 Å [2 more Se at 4.46 Å]", "V": "4 Se (1 at 2.27, 1 at 2.28 and 2 at 2.36 Å) and 1 V at 2.92 Å [VSe₄ tetrahedron, angles 104 to 113°]", "Se1": "2 V at 2.36 Å (76° apart) and 4 Rb (2 at 3.51 and 2 at 3.77 Å)", "Se2": "1 V at 2.28 Å and 5 Rb at 3.37 to 3.62 Å", "Se3": "1 V at 2.27 Å and 5 Rb at 3.44 to 3.60 Å"}, "lowest_mixture_of_other_formulas": [{"formula": "Rb3VSe4", "space_group": "Pnma", "share_of_atoms": 0.889, "formation_energy_eV_per_atom": -1.274, "structure_is_from": "Alexandria"}, {"formula": "VSe", "space_group": "P6_3/mmc", "share_of_atoms": 0.111, "formation_energy_eV_per_atom": -1.064, "structure_is_from": "the Materials Project"}], "energy_above_that_mixture_meV_per_atom": 12}, "structure": {"cell": {"a": 13.583, "b": 7.178, "c": 9.855, "beta": 124.56}, "sites": [["Rb", "4i", 0.0867, 0, 0.362], ["Rb", "4i", 0.2961, 0, 0.1809], ["V", "4i", 0.392, 0, 0.8319], ["Se", "4g", 0, 0.2411, 0], ["Se", "4i", 0.204, 0, 0.774], ["Se", "4i", 0.3943, 0, 0.6031]], "relaxed_in": "r²SCAN+rVV10", "before_relaxation": {"source": "a calculated one from the Open Quantum Materials Database", "space_group": "P-1", "cell": {"a": 7.283, "b": 7.714, "c": 8.897, "alpha": 73.88, "beta": 67.9, "gamma": 65.88}, "sites": [["Rb", "2i", 0.088, 0.1916, 0.1395], ["Rb", "2i", 0.3375, 0.5624, 0.3096], ["V", "2i", 0.3839, 0.05, 0.6621], ["Se", "2i", 0.1784, 0.3565, 0.7188], ["Se", "2i", 0.2686, 0.9579, 0.4896], ["Se", "2i", 0.3864, 0.831, 0.8964]]}}, "notes_on_the_results": {"notes": ["The crystal's relaxation began in space group P-1 with 12 atoms in the primitive cell, and ended within 0.03 Å of the higher symmetry of space group C2/m.", "Through its 4 Se, V shares an edge with 1 V. That count leaves out Rb.", "Another structure of this formula, one from OQMD in space group P-1, lies 1 meV per atom above the crystal, which counts as a tie, and has nearly the same volume."], "on_the_method": {"known_error": "On compounds with a large volume per atom in our tests, it missed measured formation enthalpies by 0.06 eV per atom and volumes by 1.7% on average. Its competing phases and elements may have used any of our builds. Put on one zero, their energies agreed within 0.13 meV per atom in nine of ten, but about one magnetic run in fifty ended in another state."}}, "run_times": {"relaxation_and_ground_state": ["The learned potential PET-OMat, first guess at the structure, which DFT may not use (12 atoms): 9 s on 4 vCPUs (AMD EPYC).", "r²SCAN+rVV10 single point, 31 runs: from 6 s (12 atoms, 48 k-points, light settings) to 45 s (24 atoms, 60 k-points, spin-polarised) on 16 vCPUs (Intel Xeon), summing to 10 min.", "r²SCAN+rVV10 relaxation, 4 runs: from 19 s (12 atoms, 48 k-points, 6 steps) to 2.0 min (24 atoms, 24 k-points, spin-polarised, 12 steps) on 16 vCPUs (Intel Xeon), summing to 3.1 min.", "r²SCAN+rVV10 single point with band energies, 2 runs (24 atoms, 60 k-points, spin-polarised): 86 s (bands at 44 k-points) and 2.7 min (bands at 113 k-points) on 16 vCPUs (Intel Xeon).", "Together these used 4.7 vCPU-hours."]}}